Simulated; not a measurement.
{"formula": "Ba5AlMo2O11", "space_group": "Pnma", "property": "electric field gradients and quadrupole couplings", "method": {"name": "r²SCAN+U (U = 2.7 eV on Mo)", "program": "dft", "known_error": "In our tests on 74 crystals, none a known magnet or with a U, 83 quadrupole couplings lay typically 10% from the measured ones, but small ones can be far off, and in four salts with nearly degenerate d orbitals Fe's Mössbauer splittings were mostly 1.6 to 3 times too large."}, "notes": ["The gradients are for atoms at rest. Vzz is the tensor's principal value of largest size. A coupling is the size of eQVzz/h, for the isotope's tabulated quadrupole moment Q (Stone, IAEA, INDC(NDS)-0833, 2021). A site's number counts its element's sites in the structure's order.", "The gradients are those of the magnetic state, whose order, uneven filling of the orbitals or slight distortion can give a site a gradient or an asymmetry that the structure's symmetry forbids. Where it makes a site's atoms differ, the largest is given. An NQR line leaves out the hyperfine field of that order, which would split it.", "The remaining notes are on the crystal's structure and ground state.", "The gap in r²SCAN+U may be too narrow, but a U on Mo or W can also open a gap in a crystal that is really a metal.", "r²SCAN+U can choose the wrong magnetic order, or give one to a crystal that really has none."], "caution": "Some of these results are doubtful; see the notes after them.", "structure": {"cell": {"a": 18.86, "b": 5.885, "c": 11.128}, "sites": [["Ba", "4c", 0.025, 0.25, 0.1105], ["Ba", "4c", 0.0657, 0.25, 0.4724], ["Ba", "4c", 0.2548, 0.25, 0.8658], ["Ba", "4c", 0.3256, 0.25, 0.54], ["Ba", "4c", 0.3603, 0.25, 0.1809], ["Al", "4c", 0.1881, 0.25, 0.2296], ["Mo", "4c", 0.0711, 0.25, 0.7947], ["Mo", "4c", 0.4353, 0.25, 0.7903], ["O", "4c", 0.1524, 0.25, 0.687], ["O", "4c", 0.2276, 0.25, 0.087], ["O", "4c", 0.2487, 0.25, 0.3478], ["O", "4c", 0.4036, 0.25, 0.9538], ["O", "4c", 0.4722, 0.25, 0.6136], ["O", "8d", 0.0158, 0.0189, 0.6783], ["O", "8d", 0.0999, 0.0034, 0.8843], ["O", "8d", 0.1346, 0.0052, 0.2419]], "relaxed_in": "r²SCAN+U (U = 2.7 eV on Mo)", "starting_structure": "a guess, made by putting other elements into another crystal's structure, and relaxing or resizing it with learned potentials"}, "values": {"sites": {"Ba1": {"Vzz_1e21_V_per_m2": 8.53, "asymmetry": 0.92, "isotope": "137Ba", "quadrupole_coupling_size_MHz": 48.7, "highest_NQR_line_MHz": 27.5}, "Ba2": {"Vzz_1e21_V_per_m2": -9.71, "asymmetry": 0.96, "isotope": "137Ba", "quadrupole_coupling_size_MHz": 55.4, "highest_NQR_line_MHz": 31.7}, "Ba3": {"Vzz_1e21_V_per_m2": -4.26, "asymmetry": 0.96, "isotope": "137Ba", "quadrupole_coupling_size_MHz": 24.3, "highest_NQR_line_MHz": 13.9}, "Ba4": {"Vzz_1e21_V_per_m2": -17.0, "asymmetry": 0.23, "isotope": "137Ba", "quadrupole_coupling_size_MHz": 96.9, "highest_NQR_line_MHz": 48.9}, "Ba5": {"Vzz_1e21_V_per_m2": 9.39, "asymmetry": 0.6, "isotope": "137Ba", "quadrupole_coupling_size_MHz": 53.6, "highest_NQR_line_MHz": 28.4}, "Al": {"Vzz_1e21_V_per_m2": -1.52, "asymmetry": 0.54, "Vzz_axis": "at 31° to its shortest bond (to O)", "isotope": "27Al", "quadrupole_coupling_size_MHz": 5.39, "highest_NQR_line_MHz": 1.54}, "Mo1": {"Vzz_1e21_V_per_m2": 10.6, "asymmetry": 0.47, "isotope": "95Mo", "quadrupole_coupling_size_MHz": 5.61, "highest_NQR_line_MHz": 1.62}, "Mo2": {"Vzz_1e21_V_per_m2": 13.3, "asymmetry": 0.9, "isotope": "95Mo", "quadrupole_coupling_size_MHz": 7.1, "highest_NQR_line_MHz": 1.91}, "O1": {"Vzz_1e21_V_per_m2": -4.17, "asymmetry": 0.2, "isotope": "17O", "quadrupole_coupling_size_MHz": 2.58, "highest_NQR_line_MHz": 0.769}, "O2": {"Vzz_1e21_V_per_m2": 1.04, "asymmetry": 0.97, "isotope": "17O", "quadrupole_coupling_size_MHz": 0.642, "highest_NQR_line_MHz": 0.171}, "O3": {"Vzz_1e21_V_per_m2": -0.77, "asymmetry": 0.24, "isotope": "17O", "quadrupole_coupling_size_MHz": 0.475, "highest_NQR_line_MHz": 0.141}, "O4": {"Vzz_1e21_V_per_m2": 3.56, "asymmetry": 0.83, "isotope": "17O", "quadrupole_coupling_size_MHz": 2.2, "highest_NQR_line_MHz": 0.6}, "O5": {"Vzz_1e21_V_per_m2": -0.6, "asymmetry": 0.97, "isotope": "17O", "quadrupole_coupling_size_MHz": 0.369, "highest_NQR_line_MHz": 0.098}, "O6": {"Vzz_1e21_V_per_m2": -2.78, "asymmetry": 0.35, "isotope": "17O", "quadrupole_coupling_size_MHz": 1.72, "highest_NQR_line_MHz": 0.505}, "O7": {"Vzz_1e21_V_per_m2": 2.04, "asymmetry": 0.57, "isotope": "17O", "quadrupole_coupling_size_MHz": 1.26, "highest_NQR_line_MHz": 0.358}, "O8": {"Vzz_1e21_V_per_m2": 3.79, "asymmetry": 0.14, "isotope": "17O", "quadrupole_coupling_size_MHz": 2.35, "highest_NQR_line_MHz": 0.702}}}, "ground_state": {"method": "r²SCAN+U", "program": "dft", "energy_above_hull_meV_per_atom": 13, "magnetic_order": "antiferromagnetic"}, "notes_on_the_results": {"notes": ["By Löwdin's projections, Al's p orbital along the axis of Vzz holds 0.46 electrons, and the two across it 0.46 each on average. These counts move charge from anions to cations, so they compare only between sites with like neighbours, and to about 0.03 electron. In our tests an imbalance of under 0.2 electron followed the gradient poorly.", "Where the asymmetry is near 1, Vzz's sign and axis say little.", "The remaining notes are on the crystal's structure and ground state.", "The electrons with a U may settle in several states, and this is the lowest that a search found in this cell.", "A U works against bonds between atoms of Mo or W, and favours moments in their place: in our tests with r²SCAN, it removed the pairs of MoO₂'s measured structure, and took the real La₂Mo₂O₇ from 9 to 67 meV per atom above the hull. This crystal has such bonds, so its energy above the hull is probably too high. Here such atoms have moments and lie near enough to bond, so those moments, the structure and any gap may be false."]}, "run_times": {"this_property": ["r²SCAN+U single point with electric field gradients (152 atoms, 18 k-points, spin-polarised): 6.8 min on 32 vCPUs (Intel Xeon).", "r²SCAN+U single point (152 atoms, 18 k-points, spin-polarised): 8.5 min on 32 vCPUs (Intel Xeon).", "Together these used 8.2 vCPU-hours."]}}